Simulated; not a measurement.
{"formula": "CrP3O9", "space_group": "C2/c", "property": "magnetic ground state among collinear orders", "method": {"name": "r²SCAN+U (U = 1 eV on Cr)", "program": "dft", "known_error": "On oxides and halides with a U in our tests, it told rightly whether a magnet has a net moment or is an antiferromagnet in 158 of 184, missed measured ordered moments by 0.3 μB on average, and gave an order to 10 of 11 that really have none. Its competing phases and elements may have used one too. Put on one zero, their energies agreed within 0.13 meV per atom in nine of ten, but about one magnetic run in fifty ended in another state."}, "notes": ["The moments are spins alone, and a site's is that within a sphere whose radius is about 0.4 of its atom's shortest bond.", "In our tests on oxides, the gap in r²SCAN with a U missed measured ones by 0.5 eV on average, and was about as often too wide as too narrow."], "caution": "Some of these results are doubtful; see the notes after them.", "values": {"magnetic_order": "antiferromagnetic", "kind_of_order_is_decided_in_this_method": true, "net_moment_μB_per_formula_unit": 0.0, "site_moments_μB": {"Cr": [2.42, -2.42]}, "list_of_orders": [{"order": "the ground state's order (spins opposed in all of the Cr–Cr pairs at 5.34 Å, none at 5.68 Å and all at 7.29 Å)", "energy_meV_per_magnetic_atom": -0.9}, {"order": "spins opposed in all of the Cr–Cr pairs at 5.34 Å, half at 5.68 Å and half at 7.29 Å", "energy_meV_per_magnetic_atom": -0.3}, {"order": "parallel spins", "energy_meV_per_magnetic_atom": 0}, {"order": "spins opposed in half of the Cr–Cr pairs at 5.34 Å, half at 5.68 Å and none at 7.29 Å", "energy_meV_per_magnetic_atom": 0.2}]}, "structure": {"cell": {"a": 13.074, "b": 6.457, "c": 9.355, "beta": 126.18}, "sites": [["Cr", "4c", 0.25, 0.25, 0], ["P", "4e", 0, 0.4553, 0.25], ["P", "8f", 0.1145, 0.0952, 0.1791], ["O", "4a", 0, 0, 0], ["O", "8f", 0.0571, 0.311, 0.1775], ["O", "8f", 0.1025, 0.4271, 0.9074], ["O", "8f", 0.1403, 0.0288, 0.8314], ["O", "8f", 0.2236, 0.1321, 0.1709]], "relaxed_in": "r²SCAN+U (U = 1 eV on Cr)", "starting_structure": "a calculated one from the Materials Project"}, "ground_state": {"method": "r²SCAN+U", "program": "dft", "energy_above_hull_meV_per_atom": 11}, "notes_on_the_results": {"notes": ["By their coarse meshes of k-points, the list's energies can be several meV off.", "The crystal lies 11 meV per atom above another structure of this formula, a measured one (COD 2106239) in space group P2_1/c.", "Spins are opposed in all of the Cr–Cr pairs at 5.34 Å and in none at 5.68 Å. The spins form alternating (100) layers, 5.3 Å apart.", "This is the lowest state found from nine collinear starts. The list's distances and energies, per Cr, are from rougher runs with fewer k-points, on the structure relaxed from parallel spins. With the full k-points, and relaxed only where that promised a gain, this state lies 0.9 meV per Cr below parallel spins. Relaxing this order promised next to no gain, so its structure is the one to which the parallel start relaxed. The list leaves out further states, from +0.2 up."]}}